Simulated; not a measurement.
{"formula": "Ca2Ir2In", "space_group": "C2/c", "property": "optical response and colour of a metal", "method": {"name": "r²SCAN", "program": "dft", "known_error": "In our tests on 21 metals, its reflectance near 633 nm missed the measured one by 4 percentage points in the median, but by 19 to 28 in copper, TiN and AuAl₂, and in an earlier test by 38 in VN."}, "notes": ["The spectrum is that of independent particles, without local fields or spin–orbit coupling. The free electrons' damping isn't calculated, but taken as 0.1 eV. The transitions between bands are smeared by 0.1 eV, and their lifetimes, which would smooth peaks and dips, are left out.", "A reflectance is a flat surface's at normal incidence, and the colour is that of its mirror reflection in daylight. They and ε are means over polarisations. The film is free-standing and has that mean ε, and the sunlight is AM1.5G. The sphere is far smaller than the wavelength, and a value for a range is a mean over photon energy. The dip is the lowest clear local minimum from 390 to 750 nm, and its place is only rough.", "The lowest plasmon is taken as the first energy at which ε₁ rises through zero with an ε₂ under 2, or under 5 if that zero is sharp. The strongest peak of energy loss can lie far higher. Over 8 eV ε₁ often grazes zero, so the plasmon can be many eV wide, and another zero could have counted. Its energy hasn't been tested against measurement."], "structure": {"cell": {"a": 10.205, "b": 5.668, "c": 7.988, "beta": 104.1}, "sites": [["Ca", "8f", 0.1473, 0.1458, 0.1457], ["Ir", "8f", 0.144, 0.345, 0.5103], ["In", "4e", 0, 0.6178, 0.25]], "relaxed_in": "r²SCAN", "starting_structure": "a calculated one, made by putting other elements into a structure from the Materials Project or the Crystallography Open Database and relaxing it with the learned potential PET-OMat"}, "values": {"unscreened_plasma_energy_of_free_electrons_eV": 2.67, "least_unscreened_plasma_energy_over_polarisations_eV": 2.15, "polarisation_of_plasmon_and_onset": "in the direction in which the crystal conducts best", "lowest_plasmon_eV": 11.45, "interband_onset_eV": null, "reflectance_percent": {"450 nm": 46, "550 nm": 46, "633 nm": 46, "650 nm": 45}, "permittivity_at_633_nm": {"ε1": 5.7, "ε2": 16}, "dip_in_reflectance": {"wavelength_nm": 690, "reflectance_percent": 45}, "interband_ε2": {"0.5 eV": 31, "0.75 eV": 24, "1 eV": 22, "1.25 eV": 20, "1.5 eV": 18, "2 eV": 16, "3 eV": 14, "5 eV": 4.9}, "colour_CIELAB": {"L*": 74, "a*": 0, "b*": -1, "C*": 1}, "sunlight_absorbed_by_an_opaque_piece_percent": 51, "daylight_through_a_10_nm_film_percent": 28, "width_of_hyperbolic_range_eV": 0.0, "absorption_of_a_small_sphere_in_water_um2_per_um3": {"400 to 700 nm": 14, "700 to 1350 nm": 6.1}, "mean_interband_ε2_from_800_to_2500_nm": 22}, "ground_state": {"method": "r²SCAN", "program": "dft", "energy_above_hull_meV_per_atom": 33, "magnetic_order": "none"}, "notes_on_the_results": {"notes": ["The free electrons' plasma energy is 2.67 eV (3.2 at 19° from a, 2.6 along b and 2.2 at 33° from c). The plasmon is given for light polarised in the direction in which the crystal conducts best. That polarisation's ε₁ first rises through zero at 1.52 eV, but with an ε₂ of 18 that is too damped to count as a plasmon. The lowest zero that is sharp, or has little loss, is the plasmon at 11.45 eV.", "For light polarised in the direction in which the crystal conducts best, the ε₂ of the transitions between bands is already over 1 at 0.3 eV, the lowest energy that is looked at, so no onset is given. A clear window, in which it stays under 1 just above the plasmon, is looked for only where the plasmon lies under 5 eV.", "At 633 nm, by axis, ε is 2.7 + 18i along a, 5.4 + 19i perpendicular to the ab plane and 9.0 + 12i along b. Depending on the polarisation, the reflectance runs from 39 to 52%, a contrast of 13 points.", "The absorption of a small sphere of it in water has no strong, clear peak between 0.5 and 5 eV, but rises to 100 μm² per μm³ by 5 eV. The sphere's plasmon needs ε₁ near −3.5 and a small ε₂.", "From 2.25 eV to 3.89 eV, ε₁ is negative for one polarisation and positive for another, and that is the widest of several such stretches. But to count as hyperbolic it has to be larger in size than ε₂ in both, and no such range is 0.05 eV wide. Within that stretch it comes nearest at 3.02 eV, where ε is −4.1 + 14i at 31° from c and 3.6 + 13i along b.", "The remaining notes are on the crystal's structure and ground state.", "Another structure of this formula, one from Alexandria in space group Immm, lies 21 meV per atom below the crystal."]}, "run_times": {"this_property": ["r²SCAN single point with independent-particle optics (10 atoms, 300 k-points, 172 bands, k·p interpolation between the k-points): 77 s on 16 vCPUs (AMD EPYC)."]}}